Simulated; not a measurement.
{"material": "amorphous SiO₂/largely crystalline HfO₂ with an oxide layer of 50% Nb and 50% Sn", "family": "dipole layers between amorphous silica and largely crystalline hafnia", "design": {"dopant": "Sn", "codopant": "Nb", "share": 50}, "added_cations_1e14_per_cm2": {"Nb": 3.63, "Sn": 3.63}, "method": "Learned potentials made this structure. NEP89 quenched the two films, and PET-MAD relaxed them, and then, with every mass set to 25 u, melted the middle of the stack at 5000 K, held it at 3200 K for 4.5 ps, cooled it to 1400 K in 9 ps and then to 100 K, and relaxed it. r²SCAN at 500 eV (PAW, Γ point, dipole correction) then relaxed it for up to 12 steps, towards 0.12 eV/Å. Atoms tagged 0 stayed where the potentials put them, and those tagged 2 moved as one body. The undoped stacks' and crystalline oxides' values were calculated beforehand in the DFT code, with the same PAW files. A threshold shift is the vacuum step of a blank, which is the same stack with a layer of HfO₂, less this stack's.", "check_against_measurements": "This method missed its check: for six elements, differences between mean shifts were 0.32 V off, where 0.25 was allowed and predicting no change gives 0.44. That supports a large change's direction, and not its size. The other quantities are unchecked. No measured shift was compared for Nb. No measured shift was compared for Sn.", "limits": "There is no silicon channel, gate metal or fixed charge, and the layer was put at the interface by hand. The potentials have no explicit long-range electrostatics. PET-MAD's energies favour large dipoles more than r²SCAN's do, so it probably exaggerates differences between layers. The slab's free faces can set its gap. The melt's height is fixed by an assumed volume for each oxide, which the added thickness mostly repeats.", "note": "This is one small glass. Its step scatters from glass to glass by 0.6 to 1.2 V, depending on the layer, so only the mean of many is a prediction. A state's shares are as the DFT code divides it among the atoms, and another division would give other shares.", "zero_of_the_shifts": "The blank only adds HfO₂ to HfO₂, which should shift nothing, yet its vacuum step lies 0.26 ± 0.05 V from that of the stack with no layer, for an unknown cause. So the zero of these shifts is unsure by about that much, and those from the blank were mostly more negative than the measured ones. This layer's mean shift is negative from the blank and positive from the stack with no layer, so the calculation doesn't show which way it moves a threshold.", "threshold_shift_of_all_cells_V": {"mean": -0.095, "standard_error": 0.073, "cells": 119, "mean_from_the_stack_with_no_layer": 0.182}, "r2SCAN": {"vacuum_step_hafnia_less_silica_eV": -1.231, "slab_gap_eV": 2.951, "highest_filled_state_shares": {"O": 0.94, "Si": 0.0, "Hf": 0.05, "Sn": 0.0, "Nb": 0.0}, "lowest_empty_state_shares": {"O": 0.51, "Si": 0.02, "Hf": 0.05, "Sn": 0.35, "Nb": 0.07}, "threshold_shift_V": -0.768, "largest_force_left_eV_per_angstrom": 0.286, "dopants": {"Nb": {"effective_coordination_number": 4.41, "oxygen_bond_angstrom": 1.891, "share_of_its_oxygens_on_Si": 0.24, "share_of_its_oxygens_on_Hf": 0.53}, "Sn": {"effective_coordination_number": 4.93, "oxygen_bond_angstrom": 2.037, "share_of_its_oxygens_on_Si": 0.24, "share_of_its_oxygens_on_Hf": 0.65}}, "Si_O_Si_bridges": 44, "oxygens_on_one_Si": 8, "O_O_bonds": 0}, "HSE06_on_that_structure": {"vacuum_step_hafnia_less_silica_eV": -1.31, "slab_gap_eV": 3.993}, "structure_from_the_learned_potentials": {"cell_angstrom": [10.5, 10.5, 29.0], "elements": "O O O O Si O O Si O O O Si O O Si O O Si O O O O O O O O O O Si O Si O Si O O Si O Si O O O O Si O Si O O Si O O Si Si Si O O Si O O O O O Si Si O Si Si O Si Si Si O O O O O O O O O O O Hf Hf O Hf Hf O O O O O O O O O O O O O Hf O Hf O Hf O O O Hf O O O O Hf O O O O O Hf O Hf O Hf Hf Hf Hf Hf Hf Hf Hf O O O Hf Hf O O Hf O O O Hf O Hf Sn O O O Sn O Nb O O O O Nb O Nb O O O O O O Sn O Sn O Nb O", "tags": "10111101010011110011001101001001100010001001010101010111000000010100100111211111222121211122212122222212121112221111221211211111212212222222111211111111111111111111111111", "positions_angstrom": [[2.921, 4.91, 12.934], [8.316, 8.392, 5.183], [7.127, 6.836, 11.515], [0.82, 1.663, 9.812], [4.357, 4.946, 13.769], [2.505, 2.369, 13.203], [6.318, 6.711, 5.005], [4.81, 3.63, 9.945], [1.421, 1.264, 5.258], [7.048, 1.31, 9.47], [6.534, 1.057, 5.684], [5.37, 5.598, 5.696], [5.018, 0.039, 10.338], [4.426, 5.044, 9.249], [8.405, 7.391, 10.669], [3.575, 3.318, 10.977], [9.181, 1.003, 5.325], [1.27, 0.757, 8.556], [6.656, 1.48, 12.056], [8.939, 2.229, 11.229], [0.269, 9.429, 5.459], [5.67, 9.144, 5.491], [9.263, 8.022, 11.872], [3.204, 7.449, 8.859], [2.613, 5.385, 7.3], [9.673, 3.635, 9.438], [7.86, 4.992, 7.861], [8.038, 2.604, 7.041], [6.314, 7.347, 12.836], [3.978, 0.631, 5.459], [2.709, 4.539, 5.915], [9.068, 6.167, 9.823], [4.586, 9.776, 11.689], [3.137, 3.019, 6.212], [5.168, 0.045, 7.757], [8.206, 8.943, 8.084], [1.619, 9.748, 9.214], [0.126, 0.5, 5.842], [1.202, 4.577, 5.323], [2.591, 0.856, 7.629], [7.68, 7.571, 16.746], [9.595, 8.329, 7.505], [6.825, 8.054, 5.766], [5.606, 8.719, 12.345], [2.78, 1.459, 6.128], [4.741, 2.355, 8.926], [8.992, 4.563, 5.521], [2.449, 3.584, 12.112], [10.44, 6.802, 5.531], [6.363, 3.564, 10.555], [10.389, 5.257, 6.004], [2.389, 8.458, 9.883], [3.793, 6.082, 8.14], [1.274, 7.593, 10.712], [0.901, 3.556, 11.536], [7.332, 2.213, 10.795], [3.939, 5.173, 5.028], [8.042, 10.459, 7.518], [7.034, 8.044, 7.395], [0.086, 0.824, 7.454], [4.993, 6.322, 7.097], [9.786, 8.22, 5.89], [7.77, 4.099, 6.511], [8.095, 8.662, 9.664], [9.235, 4.966, 8.73], [5.495, 0.918, 9.086], [6.305, 4.276, 5.853], [5.329, 0.082, 6.134], [10.357, 2.748, 10.563], [7.97, 1.132, 6.406], [10.423, 5.112, 7.638], [3.322, 8.928, 11.142], [6.913, 6.963, 20.089], [1.79, 6.789, 19.966], [5.681, 7.001, 23.941], [4.243, 5.275, 18.239], [10.132, 10.294, 20.196], [7.557, 0.931, 17.069], [9.883, 8.384, 18.227], [1.38, 10.242, 12.541], [8.443, 1.75, 22.179], [1.723, 8.747, 23.568], [4.31, 10.498, 22.468], [2.379, 1.056, 19.56], [9.557, 3.5, 22.468], [8.972, 10.282, 18.167], [5.722, 5.245, 21.985], [9.634, 5.251, 18.37], [10.42, 1.491, 14.274], [9.752, 3.567, 20.362], [8.123, 6.996, 23.994], [2.871, 10.498, 23.992], [3.194, 5.248, 22.18], [1.381, 3.522, 19.044], [0.43, 7.0, 23.94], [6.034, 2.385, 18.384], [5.681, 3.497, 23.943], [0.473, 8.746, 21.982], [2.871, 3.497, 23.995], [1.723, 5.247, 23.567], [8.122, 10.497, 23.992], [6.975, 8.747, 23.569], [4.192, 4.819, 15.349], [1.723, 1.746, 23.568], [1.786, 5.775, 17.467], [0.471, 5.248, 21.981], [3.554, 2.315, 17.605], [0.591, 8.496, 19.835], [9.735, 6.97, 20.318], [3.194, 1.749, 22.179], [8.445, 8.747, 22.178], [8.443, 5.249, 22.178], [2.381, 0.284, 17.625], [8.96, 1.645, 19.032], [5.156, 3.564, 13.251], [2.221, 8.87, 18.436], [8.122, 3.499, 23.995], [5.721, 1.74, 21.986], [8.108, 3.478, 18.821], [0.471, 1.739, 21.984], [4.342, 1.794, 19.586], [0.448, 0.728, 17.822], [6.974, 1.746, 23.57], [0.586, 5.139, 19.832], [5.734, 8.706, 19.865], [5.728, 5.192, 19.823], [0.416, 1.824, 19.742], [0.018, 4.753, 16.523], [4.308, 3.499, 22.472], [8.284, 6.956, 18.652], [2.871, 6.997, 23.993], [5.722, 8.746, 21.985], [4.755, 10.437, 20.395], [9.56, 10.499, 22.466], [6.974, 5.248, 23.57], [3.194, 8.748, 22.178], [0.431, 3.5, 23.937], [4.309, 7.0, 22.469], [5.681, 10.499, 23.941], [0.43, 10.498, 23.94], [0.205, 8.457, 14.24], [8.848, 1.486, 15.55], [4.422, 7.584, 15.27], [9.56, 6.998, 22.466], [0.586, 8.432, 12.345], [1.505, 3.649, 15.859], [9.158, 3.2, 16.576], [9.165, 9.921, 16.003], [9.041, 7.981, 15.232], [2.3, 0.256, 15.569], [5.56, 1.794, 13.577], [7.172, 7.741, 14.22], [5.276, 6.15, 13.191], [4.524, 0.138, 17.923], [9.731, 6.126, 15.441], [1.619, 0.903, 13.974], [7.243, 1.785, 14.524], [5.789, 8.191, 16.122], [5.85, 9.984, 15.76], [7.456, 9.221, 18.989], [7.11, 5.242, 18.246], [4.792, 1.916, 15.36], [7.064, 3.797, 20.357], [4.35, 0.396, 12.878], [3.112, 4.176, 16.913], [4.423, 7.065, 20.269], [3.199, 7.01, 18.504], [4.334, 3.599, 20.372], [5.633, 1.201, 16.872], [5.01, 8.014, 17.944]]}, "structure_after_r2SCAN": {"cell_angstrom": [10.5, 10.5, 29.0], "elements": "O O O O Si O O Si O O O Si O O Si O O Si O O O O O O O O O O Si O Si O Si O O Si O Si O O O O Si O Si O O Si O O Si Si Si O O Si O O O O O Si Si O Si Si O Si Si Si O O O O O O O O O O O Hf Hf O Hf Hf O O O O O O O O O O O O O Hf O Hf O Hf O O O Hf O O O O Hf O O O O O Hf O Hf O Hf Hf Hf Hf Hf Hf Hf Hf O O O Hf Hf O O Hf O O O Hf O Hf Sn O O O Sn O Nb O O O O Nb O Nb O O O O O O Sn O Sn O Nb O", "tags": "10111101010011110011001101001001100010001001010101010111000000010100100111211111222121211122212122222212121112221111221211211111212212222222111211111111111111111111111111", "positions_angstrom": [[2.785, 4.702, 12.987], [8.316, 8.392, 5.183], [7.122, 6.641, 11.36], [0.798, 1.65, 9.811], [4.271, 4.701, 13.702], [2.412, 2.095, 13.024], [6.318, 6.711, 5.005], [4.757, 3.605, 9.939], [1.421, 1.264, 5.258], [7.02, 1.311, 9.426], [6.534, 1.057, 5.684], [5.37, 5.598, 5.696], [5.07, -0.128, 10.3], [4.417, 5.018, 9.225], [8.383, 7.368, 10.629], [3.492, 3.32, 10.932], [9.181, 1.003, 5.325], [1.27, 0.757, 8.556], [6.555, 1.437, 11.95], [8.874, 2.21, 11.198], [0.269, 9.429, 5.459], [5.67, 9.144, 5.491], [9.143, 8.07, 11.856], [3.135, 7.408, 8.881], [2.613, 5.385, 7.3], [9.63, 3.607, 9.409], [7.86, 4.992, 7.861], [8.038, 2.604, 7.041], [6.214, 7.033, 12.652], [3.978, 0.631, 5.459], [2.709, 4.539, 5.915], [9.134, 6.185, 9.798], [4.567, 9.576, 11.608], [3.137, 3.019, 6.212], [5.168, 0.045, 7.757], [8.206, 8.943, 8.084], [1.565, 9.725, 9.184], [0.126, 0.5, 5.842], [1.202, 4.577, 5.323], [2.591, 0.856, 7.629], [7.221, 6.786, 16.558], [9.595, 8.329, 7.505], [6.825, 8.054, 5.766], [5.505, 8.41, 12.185], [2.78, 1.459, 6.128], [4.673, 2.28, 8.983], [8.992, 4.563, 5.521], [2.358, 3.422, 12.082], [10.44, 6.802, 5.531], [6.317, 3.563, 10.527], [10.389, 5.257, 6.004], [2.267, 8.414, 9.886], [3.793, 6.082, 8.14], [1.159, 7.578, 10.752], [0.807, 3.515, 11.537], [7.281, 2.215, 10.752], [3.939, 5.173, 5.028], [8.042, 10.459, 7.518], [7.034, 8.044, 7.395], [0.086, 0.824, 7.454], [4.993, 6.322, 7.097], [9.786, 8.22, 5.89], [7.77, 4.099, 6.511], [8.059, 8.65, 9.652], [9.235, 4.966, 8.73], [5.476, 0.866, 9.106], [6.305, 4.276, 5.853], [5.329, 0.082, 6.134], [10.294, 2.714, 10.542], [7.97, 1.132, 6.406], [10.423, 5.112, 7.638], [3.2, 8.912, 11.117], [6.355, 6.21, 19.851], [1.238, 5.941, 19.652], [5.09, 6.229, 23.787], [3.872, 4.526, 18.104], [9.697, 9.499, 19.976], [7.094, 0.442, 16.998], [9.338, 7.63, 18.077], [1.193, 10.053, 12.877], [7.852, 0.977, 22.024], [1.132, 7.974, 23.413], [3.718, 9.726, 22.314], [1.798, 0.395, 19.34], [8.966, 2.727, 22.314], [8.419, 9.5, 18.069], [5.13, 4.472, 21.831], [9.364, 4.8, 18.083], [10.06, 1.178, 14.268], [9.174, 2.802, 20.181], [7.531, 6.223, 23.839], [2.28, 9.725, 23.838], [2.603, 4.476, 22.026], [0.695, 2.855, 18.667], [-0.161, 6.227, 23.785], [5.52, 1.519, 18.459], [5.09, 2.725, 23.789], [-0.118, 7.973, 21.828], [2.28, 2.725, 23.841], [1.131, 4.475, 23.413], [7.531, 9.724, 23.837], [6.384, 7.974, 23.414], [4.103, 4.489, 15.292], [1.132, 0.973, 23.413], [1.603, 5.051, 16.954], [-0.12, 4.476, 21.827], [3.226, 1.677, 17.468], [0.055, 7.685, 19.675], [9.174, 6.201, 20.185], [2.603, 0.976, 22.025], [7.854, 7.974, 22.024], [7.851, 4.476, 22.023], [1.815, -0.486, 17.506], [8.378, 0.763, 19.098], [5.054, 3.312, 13.244], [1.662, 8.101, 18.253], [7.531, 2.726, 23.841], [5.13, 0.967, 21.831], [7.39, 2.444, 18.658], [-0.12, 0.966, 21.829], [3.778, 1.037, 19.506], [-0.148, 0.083, 17.582], [6.383, 0.973, 23.415], [-0.045, 4.367, 19.707], [5.151, 7.945, 19.704], [5.247, 4.413, 19.7], [-0.157, 1.11, 19.539], [-0.232, 3.999, 16.429], [3.717, 2.726, 22.317], [7.788, 6.128, 18.441], [2.28, 6.225, 23.839], [5.131, 7.973, 21.831], [4.117, 9.634, 20.248], [8.968, 9.726, 22.312], [6.383, 4.475, 23.415], [2.603, 7.975, 22.024], [-0.16, 2.727, 23.783], [3.718, 6.227, 22.314], [5.09, 9.726, 23.787], [-0.161, 9.725, 23.785], [0.014, 7.679, 14.258], [8.591, 0.804, 15.572], [4.19, 7.064, 14.919], [8.968, 6.226, 22.312], [0.463, 8.268, 12.473], [1.312, 2.768, 15.552], [8.865, 2.504, 16.63], [8.649, 9.195, 15.925], [8.769, 7.258, 15.15], [2.03, -0.082, 15.542], [5.507, 1.537, 13.505], [7.006, 7.329, 14.067], [5.2, 5.8, 12.941], [3.923, -0.56, 17.796], [9.4, 5.367, 15.358], [1.365, 0.943, 14.145], [7.115, 1.183, 14.401], [5.413, 7.579, 16.007], [5.424, 9.409, 15.729], [6.814, 8.525, 18.753], [6.73, 4.366, 18.127], [4.656, 1.626, 15.326], [6.515, 2.983, 20.252], [4.396, 0.13, 12.844], [2.947, 3.48, 16.575], [3.846, 6.333, 20.09], [2.711, 6.208, 18.283], [3.76, 2.859, 20.236], [5.098, 0.53, 16.774], [4.446, 7.296, 17.708]]}, "run_times": ["melt and quench of 2 cells with the learned potential PET-MAD, 64 runs (170 atoms): 2,131 to 8,545 s each on 4 vCPUs (AMD EPYC, Intel Xeon).", "r²SCAN relaxation, 128 runs (170 atoms): 104 to 881 s each on 16 vCPUs (AMD EPYC, Intel Xeon).", "HSE06 single point, 3 runs (170 atoms): 659 to 1,040 s each on 16 vCPUs (AMD EPYC, Intel Xeon)."]}